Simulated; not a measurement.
{"formula": "TlScCl4", "space_group": "P2/c", "property": "Bader charges", "method": {"name": "r²SCAN+rVV10, with Bader's analysis of the density", "program": "our DFT code", "known_error": "In our tests on over 100 crystals, our DFT code's and VASP's mean charges of an element differed by 0.01 e in the median, and by about 0.3 e at most, in perchlorates, where our DFT code's match a calculation with all the electrons."}, "notes": ["A Bader charge is not an oxidation state: in a salt it's usually smaller, and in an alloy it also counts how the atoms share the space.", "Our own script averages the atoms' charges, and gives any maximum of the density on a bond between two like atoms of a non-metal or metalloid to those atoms.", "The values leave out spin–orbit coupling.", "The remaining notes are on the crystal's structure and ground state.", "The gap of a halide in r²SCAN+rVV10 is typically 25 to 35% too narrow, by our tests."], "values": {"mean_charges_e": {"Tl": 0.79, "Sc": 2.01, "Cl": -0.7}, "mean_basin_volumes_Å3": {"Tl": 31.2, "Sc": 9.7, "Cl": 32.4}}, "structure": {"cell": {"a": 6.504, "b": 8.602, "c": 6.276, "beta": 83.75}, "sites": [["Tl", "2e", 0, 0.1364, 0.25], ["Sc", "2f", 0.5, 0.633, 0.25], ["Cl", "4g", 0.2724, 0.1735, 0.6332], ["Cl", "4g", 0.2821, 0.4153, 0.0964]], "relaxed_in": "r²SCAN+rVV10", "starting_structure": "a calculated one, made by putting other elements into a structure from the Materials Project or the Crystallography Open Database and relaxing it with the learned potential PET-OMat"}, "ground_state": {"method": "r²SCAN+rVV10", "program": "our DFT code", "energy_above_hull_meV_per_atom": 47, "magnetic_order": "none"}, "notes_on_the_results": {"notes": ["The basins leave out 2% of the cell, where the density is under 0.001 electrons per bohr³.", "The remaining notes are on the crystal's structure and ground state.", "Another structure of this formula, one built by analogy with a form of NaScCl₄, in space group Pbcn, lies 13 meV per atom below the crystal."]}, "run_times": {"this_property": ["Our DFT code, r²SCAN+rVV10 single point with Bader charges (12 atoms, 108 k-points): 13 s on 16 vCPUs (Intel Xeon)."]}}